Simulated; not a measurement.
{"formula": "Cs2MnBr4Cl2", "space_group": "I4/mmm", "property": "magnetic ordering temperature, exchange couplings and magnons", "method": {"name": "r²SCAN+U+rVV10 (U = 1.7 eV on Mn) fit to collinear orders' energies, with a classical Monte Carlo", "program": "The DFT code and UppASD 6.0.2", "known_error": "On oxides and fluorides with a U it was mostly too low, and came within a quarter of the measured ordering temperature for 7 of 9 in our first test but only 1 of 11 in a second, where it gave 0.1 to 2 times the measured one, and it was far too high for a ferromagnetic iodide."}, "notes": ["The couplings are from the energies of collinear orders, with the relaxed crystal held. 10 runs were made, in cells of up to 36 atoms. The k-meshes have 16 to 36 points.", "The Curie–Weiss temperature is much rougher than an ordering temperature, and can have the wrong sign where couplings compete.", "With the same couplings, quantum spins S would have mean-field and Curie–Weiss temperatures (S + 1)/S times as large as these classical ones.", "With a U the couplings and magnons may still be too strong. Classical spins order too low, which can hide that in the temperature.", "The remaining notes are on the crystal's structure and ground state.", "In our tests on five chlorides and bromides, the gap in r²SCAN with a U was up to 1.5 eV too narrow.", "r²SCAN+U+rVV10 can choose the wrong magnetic order, or give one to a crystal that really has none."], "caution": "Some of these results are doubtful; see the notes after them.", "values": {"neel_temperature_K": null}, "structure": {"cell": {"a": 7.298, "c": 10.611}, "sites": [["Cs", "4d", 0, 0.5, 0.25], ["Mn", "2a", 0, 0, 0], ["Br", "8h", 0.241, 0.241, 0], ["Cl", "4e", 0, 0, 0.2166]], "relaxed_in": "r²SCAN+U+rVV10 (U = 1.7 eV on Mn)", "starting_structure": "a calculated one from the Alexandria database"}, "ground_state": {"method": "r²SCAN+U+rVV10", "program": "dft", "energy_above_hull_meV_per_atom": 46, "magnetic_order": "antiferromagnetic"}, "notes_on_the_results": {"notes": ["The fit is too poor for any of the figures below to be given as a value. Such a misfit comes from couplings of more than two spins, from orbitals that are filled differently in different orders, or from longer couplings than could be fitted.", "They are fitted to E = −Σ J e·e over pairs of unit vectors, so a positive J favours parallel spins. There are 2 couplings, out to 7.4 Å, which take in those of longer bonds. The fit misses the energies by 0.53 meV per spin, where those energies span 7.1 meV per spin. The spins are Mn 3.0 μB, by the orders' net moments.", "The chief couplings in meV, each with the first atom's number of such neighbours and how their spins lie: Mn–Mn −1.50 (4 at 7.30 Å, opposed), −0.23 (8 at 7.40 Å, half opposed).", "All of one atom's couplings add up to: Mn +5.99 meV. In such a sum each counts as positive where it favours this order. In the model, parallel spins lie 6.9 meV per spin above this order, with the structure held.", "In the model this order is stable against every small turn, so no spiral, canting or other order lies lower.", "In a classical Monte Carlo (UppASD) it orders at 9.7 K, against 23 K in mean field. In one direction its order has next to no stiffness, since its layers or chains are hardly coupled or since couplings cancel, and a lone layer or chain of such spins never quite orders. So the Monte Carlo's figure is only an estimate: the temperature at which the order spreads across the finite sample that was simulated, or across one of its layers. Whether and where the real crystal orders would depend on its anisotropy and on quantum fluctuations, which are left out. The Curie–Weiss temperature is −30 K for these classical spins.", "Magnons, by UppASD's linear spin-wave theory without anisotropy: their band is 4.6 meV wide, and long waves travel at 3.6 km/s in the fastest direction. The long waves' speed in the slowest direction couldn't be settled."]}, "run_times": {"this_property": ["r²SCAN+U+rVV10 single point, 8 runs (spin-polarised): from 11 s (18 atoms, 32 k-points) to 39 s (36 atoms, 16 k-points) on 16 vCPUs (Intel Xeon), summing to 3.2 min.", "r²SCAN+U+rVV10 single point, 2 runs (18 atoms, 36 k-points, spin-polarised): 37 to 45 s each on 4 vCPUs (Intel Xeon).", "UppASD, classical Heisenberg Monte Carlo temperature scan with the model's ground state and spin waves (2 spins and 12 couplings per cell, supercells of some thousands of spins): 24 s on 16 vCPUs (AMD EPYC).", "Together these used 63 vCPU-minutes."]}}